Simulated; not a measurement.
{"formula": "La4MgIn", "space_group": "C2/m", "property": "electric field gradients and quadrupole couplings", "method": {"name": "r²SCAN", "program": "dft", "known_error": "These runs use the DFT code's usual PAW data, as the ground state did."}, "notes": ["The gradients are for atoms at rest. Vzz is the tensor's principal value of largest size. A coupling is the size of eQVzz/h, for the isotope's tabulated quadrupole moment Q (Stone, IAEA, INDC(NDS)-0833, 2021). A site's number counts its element's sites in the structure's order.", "Spin–orbit coupling is left out, which can move the gradients at and beside In. In our tests it moved some heavy elements' by next to nothing, and Bi's in Bi₂Se₃ by over half.", "The gradients are those of the magnetic state, whose order, uneven filling of the orbitals or slight distortion can give a site a gradient or an asymmetry that the structure's symmetry forbids. Where it makes a site's atoms differ, the largest is given. An NQR line leaves out the hyperfine field of that order, which would split it.", "The remaining notes are on the crystal's structure and ground state.", "r²SCAN can give a metal moments that are too large, or that the real one lacks, and can choose the wrong order."], "caution": "Some of these results are doubtful; see the notes after them.", "values": {"sites": {"La1": {"Vzz_1e21_V_per_m2": 8.68, "asymmetry": 0.5, "isotope": "139La", "quadrupole_coupling_size_MHz": 43.2, "highest_NQR_line_MHz": 9.02}, "La2": {"Vzz_1e21_V_per_m2": 9.17, "asymmetry": 0.47, "isotope": "139La", "quadrupole_coupling_size_MHz": 45.7, "highest_NQR_line_MHz": 9.56}, "Mg": {"Vzz_1e21_V_per_m2": 1.18, "asymmetry": 0.85, "isotope": "25Mg", "quadrupole_coupling_size_MHz": 5.7, "highest_NQR_line_MHz": 1.54}, "In": {"Vzz_1e21_V_per_m2": 6.57, "asymmetry": 0.82, "Vzz_axis": "along c", "isotope": "115In", "quadrupole_coupling_size_MHz": 123, "highest_NQR_line_MHz": 19.3}}}, "structure": {"cell": {"a": 11.914, "b": 4.529, "c": 7.724, "beta": 108.92}, "sites": [["La", "4i", 0.3458, 0, 0.6702], ["La", "4i", 0.3485, 0, 0.1756], ["Mg", "2a", 0, 0, 0], ["In", "2c", 0, 0, 0.5]], "relaxed_in": "r²SCAN", "starting_structure": "a calculated one from the Alexandria database"}, "ground_state": {"method": "r²SCAN", "program": "dft", "energy_above_hull_meV_per_atom": 43, "magnetic_order": "ferrimagnetic", "kind_of_order_is_decided_in_this_method": false}, "notes_on_the_results": {"notes": ["At La1, La2 and Mg, a coarser mesh of k-points may change the gradient by up to a quarter, or by 0.04 × 10²¹ V/m² where it is small.", "Where the asymmetry is near 1, Vzz's sign and axis say little.", "The remaining notes are on the crystal's structure and ground state.", "The magnetic order is undecided, since a rougher run with opposed spins, which are slight within the atomic spheres, ended near or below parallel spins and wasn't followed up."]}, "run_times": {"this_property": ["r²SCAN single point with electric field gradients (6 atoms, 1,944 k-points, spin-polarised): 1.8 min on 16 vCPUs (Intel Xeon).", "r²SCAN single point with electric field gradients on a coarser k-mesh as a check (6 atoms, 972 k-points, spin-polarised): 2.3 min on 16 vCPUs (Intel Xeon).", "Together these used 65 vCPU-minutes."]}}